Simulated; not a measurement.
{"material": "amorphous SiO₂/largely crystalline HfO₂ with an oxide layer of 50% Be and 50% Mg, at 10.9×10¹⁴ cations/cm²", "family": "thinner and thicker dipole layers between amorphous silica and largely crystalline hafnia", "design": {"dopant": "Be", "codopant": "Mg", "share": 50, "cations": 12}, "added_cations_1e14_per_cm2": {"Be": 5.44, "Mg": 5.44}, "method": "Learned potentials made this structure. NEP89 quenched the two films, and PET-MAD relaxed them, and then, with every mass set to 25 u, melted the middle of the stack at 5000 K, held it at 3200 K for 4.5 ps, cooled it to 1400 K in 9 ps and then to 100 K, and relaxed it. r²SCAN at 500 eV (PAW, Γ point, dipole correction) then relaxed it for up to 12 steps, towards 0.12 eV/Å. Atoms tagged 0 stayed where the potentials put them, and those tagged 2 moved as one body. The undoped stacks' and crystalline oxides' values were calculated beforehand in the DFT code, with the same PAW files. A threshold shift is the vacuum step of a blank, which is the same stack with a layer of HfO₂, less this stack's. The blank's layer has as many cations as this one. What HSE06 adds to the blank is taken from a blank with eight. No cell was tested for whether bonds still join the silica to the hafnia.", "check_against_measurements": "At this dose the method failed its check. With La, Al and Y, mean shifts from the blank were 0.37 V off, where predicting no shift gives 0.29, though the three came out in the measured order. From the stack with no layer, which wasn't the check's zero, they were 0.20 V off. The measured values were interpolated or scaled from other doses, and the other elements and quantities are unchecked at this one. No measured shift was compared for Be. Measured with Mg alone, in other stacks: −0.2 V (Ritzenthaler et al., ICICDT 2015) and −0.5 V (Sato et al., VLSI Symposium 2008), both at unknown doses.", "limits": "There is no silicon channel, gate metal or fixed charge, and the layer was put at the interface by hand. The potentials have no explicit long-range electrostatics. PET-MAD's energies favour large dipoles more than r²SCAN's do, so it probably exaggerates differences between layers. The slab's free faces can set its gap. The melt's height is fixed by an assumed volume for each oxide, which the added thickness mostly repeats.", "note": "This is one small glass. Its step scatters from glass to glass by 0.6 to 1.2 V, depending on the layer, so only the mean of many is a prediction. A state's shares are as the DFT code divides it among the atoms, and another division would give other shares.", "zero_of_the_shifts": "The blank only adds HfO₂ to HfO₂, which should shift nothing, yet its vacuum step lies 0.41 ± 0.05 V from that of the stack with no layer, for an unknown cause. So the zero of these shifts is unsure by about that much, and those from the blank were mostly more negative than the measured ones. This layer's mean shift is negative from the blank and positive from the stack with no layer, so the calculation doesn't show which way it moves a threshold.", "threshold_shift_of_all_cells_V": {"mean": -0.399, "standard_error": 0.084, "cells": 128, "mean_from_the_stack_with_no_layer": 0.011}, "r2SCAN": {"vacuum_step_hafnia_less_silica_eV": -1.8, "slab_gap_eV": 3.692, "highest_filled_state_shares": {"O": 0.92, "Si": 0.01, "Hf": 0.0, "Mg": 0.03, "Be": 0.04}, "lowest_empty_state_shares": {"O": 0.41, "Si": 0.0, "Hf": 0.55, "Mg": 0.01, "Be": 0.02}, "threshold_shift_V": -0.138, "largest_force_left_eV_per_angstrom": 0.072, "dopants": {"Be": {"effective_coordination_number": 2.9, "oxygen_bond_angstrom": 1.556, "share_of_its_oxygens_on_Si": 0.41, "share_of_its_oxygens_on_Hf": 0.47}, "Mg": {"effective_coordination_number": 4.29, "oxygen_bond_angstrom": 2.046, "share_of_its_oxygens_on_Si": 0.55, "share_of_its_oxygens_on_Hf": 0.5}}, "Si_O_Si_bridges": 42, "oxygens_on_one_Si": 13, "O_O_bonds": 0}, "structure_from_the_learned_potentials": {"cell_angstrom": [10.5, 10.5, 28.0], "elements": "O O Si O O O O Si O O O Si O O O Si O Si Si O O O O O O O Si O Si Si O O O Si O O Si O Si O Si O O O O Si O O Si O Si O O O O Si O O Si O O Si Si O O Si Si O Si Si O O O Hf O Hf O Hf Hf Hf Hf Hf O O O O O Hf O O O O O O O Hf O Hf O Hf O Hf O O Hf O Hf O Hf O O O Hf O O O O Hf O O O O O Hf O Hf Hf O O O Hf O Hf O O O O Hf O Hf O O O O Mg O O O O Mg Mg O Mg Mg Be Be Be Be Mg O O Be O O O Be O O", "tags": "011101100111100111110100110110010101000001100110000011000111101100001101111222121222221211121211222122211122121111222122121211211211111122222121111111111111111111111111", "positions_angstrom": [[8.967, 6.445, 8.062], [7.271, 8.694, 15.069], [1.796, 2.617, 11.583], [5.101, 6.708, 9.655], [9.405, 0.626, 7.948], [8.777, 7.538, 12.925], [9.326, 4.98, 10.182], [9.169, 3.607, 6.193], [5.308, 5.463, 5.234], [4.805, 0.852, 16.954], [7.328, 1.022, 12.725], [7.506, 7.666, 11.824], [4.223, 7.809, 11.892], [7.286, 8.563, 7.825], [1.901, 3.538, 7.475], [8.756, 8.149, 14.601], [8.8, 0.244, 10.587], [2.014, 4.336, 8.871], [9.734, 10.341, 9.318], [2.867, 9.555, 9.668], [4.008, 9.13, 7.314], [3.59, 4.736, 9.01], [6.119, 5.39, 7.667], [0.86, 5.498, 8.735], [4.696, 0.025, 11.415], [9.088, 9.878, 13.868], [3.455, 10.267, 8.31], [8.316, 2.861, 11.435], [1.903, 10.161, 10.841], [6.698, 5.622, 6.115], [3.082, 10.198, 5.152], [0.663, 0.154, 9.934], [2.336, 0.606, 7.486], [8.173, 0.683, 14.059], [7.866, 4.524, 5.768], [2.324, 1.115, 11.467], [9.377, 0.523, 6.321], [7.292, 7.122, 5.759], [1.704, 3.716, 5.872], [3.676, 7.601, 5.019], [1.979, 0.696, 5.891], [6.614, 8.925, 12.17], [6.515, 6.354, 11.928], [3.804, 6.419, 7.199], [4.608, 0.813, 8.833], [4.358, 3.657, 12.071], [6.617, 1.389, 10.147], [8.884, 2.026, 5.868], [8.414, 7.812, 8.736], [9.402, 3.874, 7.778], [4.685, 5.792, 8.39], [0.396, 0.261, 5.743], [1.654, 3.404, 10.183], [2.811, 3.427, 12.633], [2.661, 4.949, 5.309], [9.754, 5.168, 8.683], [0.123, 4.007, 5.51], [10.339, 8.397, 15.255], [7.817, 1.373, 11.182], [4.223, 5.204, 11.639], [7.972, 7.635, 10.281], [7.172, 8.71, 6.192], [0.288, 2.287, 14.134], [4.502, 2.645, 10.835], [8.358, 9.813, 5.822], [4.127, 9.036, 5.698], [3.829, 6.07, 5.616], [2.122, 2.226, 5.315], [5.038, 6.542, 11.276], [5.048, 1.161, 10.361], [5.762, 9.239, 5.526], [9.696, 8.792, 8.882], [0.747, 3.49, 15.072], [9.121, 0.462, 18.688], [0.502, 4.438, 19.073], [3.9, 9.377, 21.446], [0.399, 5.496, 22.926], [2.148, 1.54, 22.55], [2.041, 0.622, 18.862], [7.396, 4.133, 21.456], [5.71, 5.554, 18.923], [2.149, 6.792, 22.554], [9.139, 5.543, 20.975], [7.401, 7.941, 22.981], [9.136, 0.292, 20.963], [0.398, 7.938, 22.977], [3.875, 9.533, 19.292], [0.398, 4.13, 21.452], [7.33, 9.514, 19.391], [3.974, 1.702, 19.154], [2.146, 7.349, 17.157], [5.651, 8.262, 21.166], [4.193, 6.911, 18.567], [2.147, 5.542, 20.971], [1.223, 0.936, 14.443], [0.436, 8.567, 17.305], [7.396, 2.688, 22.979], [7.398, 9.379, 21.447], [9.145, 3.016, 21.163], [7.26, 5.488, 16.113], [9.147, 8.262, 21.162], [0.397, 9.378, 21.448], [7.393, 0.246, 22.921], [8.557, 6.598, 15.235], [5.819, 9.839, 15.746], [8.76, 4.395, 17.17], [9.144, 1.542, 22.549], [5.646, 3.016, 21.165], [2.046, 5.851, 18.756], [5.65, 5.545, 20.973], [2.215, 2.105, 17.274], [7.443, 6.761, 18.144], [2.956, 0.899, 15.683], [9.448, 1.531, 17.047], [3.9, 0.243, 22.92], [2.15, 3.013, 21.16], [0.398, 2.686, 22.972], [9.127, 5.463, 18.808], [5.645, 0.293, 20.961], [3.899, 7.937, 22.977], [7.421, 4.51, 19.464], [2.148, 8.263, 21.162], [4.111, 2.758, 15.471], [5.65, 6.792, 22.559], [5.738, 8.996, 17.595], [4.007, 3.088, 17.642], [5.646, 1.539, 22.55], [5.733, 4.202, 17.468], [2.766, 4.81, 17.113], [0.39, 0.245, 22.919], [5.602, 0.366, 18.851], [9.172, 1.993, 14.222], [3.53, 6.36, 16.065], [8.95, 9.139, 17.593], [5.489, 3.432, 13.186], [0.37, 1.613, 19.122], [7.395, 5.496, 22.937], [9.147, 6.793, 22.558], [3.895, 2.685, 22.979], [3.898, 4.129, 21.453], [2.145, 0.29, 20.967], [3.867, 4.447, 19.325], [3.898, 5.495, 22.928], [0.534, 9.576, 19.173], [2.353, 7.322, 12.584], [1.595, 9.178, 12.115], [0.132, 6.874, 18.497], [4.052, 9.923, 14.87], [5.49, 6.427, 15.955], [7.746, 2.451, 16.707], [7.63, 3.491, 13.279], [0.471, 2.66, 12.53], [1.56, 4.823, 13.818], [0.538, 9.652, 13.755], [9.742, 6.114, 12.817], [8.991, 4.233, 11.391], [4.497, 8.403, 18.455], [5.143, 9.169, 11.868], [0.311, 2.901, 17.441], [1.895, 10.108, 16.976], [0.737, 6.237, 12.775], [5.39, 3.248, 14.729], [7.239, 1.438, 18.424], [8.923, 4.847, 12.804], [7.128, 0.852, 15.306], [7.594, 8.472, 18.194], [6.887, 3.696, 15.184], [2.903, 6.219, 14.281]]}, "structure_after_r2SCAN": {"cell_angstrom": [10.5, 10.5, 28.0], "elements": "O O Si O O O O Si O O O Si O O O Si O Si Si O O O O O O O Si O Si Si O O O Si O O Si O Si O Si O O O O Si O O Si O Si O O O O Si O O Si O O Si Si O O Si Si O Si Si O O O Hf O Hf O Hf Hf Hf Hf Hf O O O O O Hf O O O O O O O Hf O Hf O Hf O Hf O O Hf O Hf O Hf O O O Hf O O O O Hf O O O O O Hf O Hf Hf O O O Hf O Hf O O O O Hf O Hf O O O O Mg O O O O Mg Mg O Mg Mg Be Be Be Be Mg O O Be O O O Be O O", "tags": "011101100111100111110100110110010101000001100110000011000111101100001101111222121222221211121211222122211122121111222122121211211211111122222121111111111111111111111111", "positions_angstrom": [[8.967, 6.445, 8.062], [7.422, 8.65, 14.942], [1.84, 2.632, 11.544], [5.112, 6.726, 9.638], [9.405, 0.626, 7.948], [8.842, 7.547, 12.805], [9.331, 5.042, 10.185], [9.169, 3.607, 6.193], [5.308, 5.463, 5.234], [4.926, 0.773, 16.747], [7.392, 1.082, 12.66], [7.507, 7.703, 11.8], [4.239, 7.866, 11.849], [7.286, 8.563, 7.825], [1.901, 3.538, 7.475], [8.907, 8.145, 14.462], [8.784, 0.181, 10.541], [2.018, 4.348, 8.855], [9.751, 10.315, 9.291], [2.88, 9.545, 9.658], [4.008, 9.13, 7.314], [3.589, 4.748, 9.013], [6.119, 5.39, 7.667], [0.86, 5.498, 8.735], [4.736, 0.095, 11.428], [9.185, 9.889, 13.735], [3.455, 10.267, 8.31], [8.448, 2.833, 11.312], [1.912, 10.174, 10.8], [6.698, 5.622, 6.115], [3.082, 10.198, 5.152], [0.669, 0.173, 9.906], [2.336, 0.606, 7.486], [8.27, 0.684, 13.96], [7.866, 4.524, 5.768], [2.335, 1.12, 11.434], [9.377, 0.523, 6.321], [7.292, 7.122, 5.759], [1.704, 3.716, 5.872], [3.676, 7.601, 5.019], [1.979, 0.696, 5.891], [6.628, 8.969, 12.171], [6.511, 6.399, 11.942], [3.804, 6.419, 7.199], [4.608, 0.813, 8.833], [4.384, 3.697, 11.986], [6.633, 1.449, 10.109], [8.884, 2.026, 5.868], [8.414, 7.812, 8.736], [9.402, 3.874, 7.778], [4.685, 5.792, 8.39], [0.396, 0.261, 5.743], [1.659, 3.406, 10.151], [2.862, 3.433, 12.589], [2.661, 4.949, 5.309], [9.754, 5.168, 8.683], [0.123, 4.007, 5.51], [10.503, 8.403, 15.072], [7.866, 1.374, 11.097], [4.221, 5.253, 11.611], [7.924, 7.648, 10.253], [7.172, 8.71, 6.192], [0.362, 2.304, 14.07], [4.497, 2.689, 10.745], [8.358, 9.813, 5.822], [4.127, 9.036, 5.698], [3.829, 6.07, 5.616], [2.122, 2.226, 5.315], [5.049, 6.588, 11.257], [5.068, 1.197, 10.335], [5.762, 9.239, 5.526], [9.721, 8.764, 8.875], [0.81, 3.497, 15.03], [9.279, 0.412, 18.475], [0.665, 4.391, 18.871], [4.072, 9.322, 21.225], [0.571, 5.441, 22.705], [2.319, 1.486, 22.328], [2.202, 0.584, 18.656], [7.568, 4.078, 21.235], [5.886, 5.483, 18.705], [2.321, 6.738, 22.333], [9.31, 5.488, 20.753], [7.572, 7.886, 22.76], [9.308, 0.238, 20.742], [0.57, 7.884, 22.756], [4.044, 9.461, 19.088], [0.57, 4.075, 21.23], [7.49, 9.439, 19.166], [4.146, 1.642, 18.959], [2.333, 7.339, 16.993], [5.823, 8.208, 20.944], [4.384, 6.847, 18.323], [2.319, 5.487, 20.75], [1.324, 0.975, 14.327], [0.62, 8.529, 17.113], [7.568, 2.633, 22.758], [7.57, 9.324, 21.225], [9.317, 2.962, 20.941], [7.44, 5.458, 15.894], [9.319, 8.208, 20.941], [0.569, 9.323, 21.226], [7.565, 0.191, 22.699], [8.775, 6.59, 15.098], [5.924, 9.772, 15.534], [8.911, 4.341, 16.96], [9.316, 1.487, 22.327], [5.818, 2.961, 20.944], [2.204, 5.803, 18.55], [5.822, 5.49, 20.751], [2.379, 2.066, 17.09], [7.61, 6.709, 17.92], [3.114, 0.864, 15.484], [9.604, 1.483, 16.85], [4.072, 0.188, 22.698], [2.322, 2.958, 20.938], [0.57, 2.631, 22.75], [9.294, 5.411, 18.587], [5.817, 0.238, 20.74], [4.071, 7.883, 22.755], [7.592, 4.454, 19.241], [2.32, 8.208, 20.941], [4.254, 2.715, 15.301], [5.822, 6.737, 22.338], [5.872, 8.934, 17.373], [4.157, 3.038, 17.456], [5.818, 1.484, 22.328], [5.888, 4.14, 17.26], [2.929, 4.784, 16.916], [0.562, 0.191, 22.698], [5.761, 0.304, 18.631], [9.258, 1.988, 14.15], [3.704, 6.344, 15.896], [9.124, 9.085, 17.385], [5.564, 3.453, 13.042], [0.527, 1.562, 18.918], [7.567, 5.441, 22.715], [9.319, 6.738, 22.337], [4.067, 2.63, 22.757], [4.07, 4.075, 21.232], [2.317, 0.236, 20.745], [4.038, 4.393, 19.12], [4.07, 5.44, 22.707], [0.707, 9.522, 18.969], [2.362, 7.328, 12.502], [1.614, 9.174, 12.049], [0.295, 6.814, 18.26], [4.158, 9.866, 14.645], [5.664, 6.371, 15.702], [7.905, 2.429, 16.532], [7.669, 3.447, 13.121], [0.516, 2.723, 12.481], [1.592, 4.847, 13.758], [0.632, 9.715, 13.662], [9.771, 6.104, 12.718], [9.086, 4.216, 11.357], [4.654, 8.345, 18.232], [5.153, 9.22, 11.859], [0.476, 2.864, 17.217], [2.056, 10.074, 16.77], [0.768, 6.214, 12.676], [5.52, 3.231, 14.579], [7.394, 1.383, 18.232], [8.952, 4.83, 12.759], [7.232, 0.805, 15.205], [7.778, 8.409, 17.967], [7.011, 3.651, 15.013], [2.967, 6.229, 14.16]]}, "run_times": ["melt and quench of 2 cells with the learned potential PET-MAD, 64 runs (168 atoms): 2,767 to 6,503 s each on 4 vCPUs (AMD EPYC, Intel Xeon).", "r²SCAN relaxation, 128 runs (168 atoms): 121 to 727 s each on 16 vCPUs (AMD EPYC, Intel Xeon).", "HSE06 single point, 4 runs (168 atoms): 395 to 955 s each on 16 vCPUs (AMD EPYC, Intel Xeon)."]}